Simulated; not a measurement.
{"fragment": "H2", "formula": "H2", "face": "NiSi₂(111)", "about": "Part of a network of reactions for the thermal atomic layer deposition of NiSi2 on itself. The slab was cut from the crystal at rev-vdW-DF2's lattice (a = 5.437 Å), and is 10.9 Å thick, with its lowest 50% of atoms held and Si outermost. In rev-vdW-DF2 it had the lowest surface energy of 18 endings of 9 low-index faces that aren't polar, each in its smallest cell, at chemical potentials midway between those of the film's equilibria with its two neighbouring solids. In rev-vdW-DF2's tests of this slab with Cl, CO and an adatom, a finer k-mesh than the energies' moved an energy of adsorption by up to 0.02 eV (2.5%), a wider cell (where the site was the same) by 0.009 eV (1.1%), and more held layers by 0.01 eV (1.2%), where the percentages are of those energies' mean size.", "method": "Plane-wave PAW DFT. rev-vdW-DF2 made the structures and vibrations, from starts that learned potentials proposed, and r²SCAN+rVV10, optB88-vdW and RPBE are single points on those structures. optB88-vdW is close kin to rev-vdW-DF2, so their agreement shows little, and RPBE has no dispersion, so it binds large fragments too weakly. A star marks what is adsorbed. Each fragment is alone in its cell on a clean face, where a film that grows is crowded and rough. Energies are electronic, with no zero-point energy unless they say so. The slab is Ni36Si72, with its lowest 54 atoms held, in a cell of 1.15 nm² by 27.5 Å, with a dipole correction. Its k-mesh is 2×2 shifted for structures and 3×3 shifted for energies, which are extrapolated from a Gaussian smearing of 0.2 eV. Each energy had a search for lower electronic states. rev-vdW-DF2's also tested for a magnet, and the other methods have spin only where it found one. Free molecules and solids were relaxed in rev-vdW-DF2 too, in cells and meshes of their own, and each method has one cutoff for them and the slab. Atoms count as bonded within 1.22 times the sum of their covalent radii plus 0.1 Å, and hollows of different stacking aren't told apart. Wavenumbers are with the slab held still, so by the reduced mass the stretch of a bond to one of its atoms is too low, by up to about half where that atom is much the lighter.", "search": "The learned potential PET-MAD relaxed 40 starts, which were made by bringing the free molecule down onto the face, so a form that lies behind a barrier isn't among them. It then tried 16 changes to the lowest. Another learned potential relaxed 48 more starts. DFT relaxed 5 of the proposed structures.", "known_errors": ["Against 9 binding energies of H, O and small molecules on Ru, Rh and Ir, derived from measurements, the mean absolute error was 0.33 eV (29% of the mean size) in rev-vdW-DF2, 0.49 (43%) in r²SCAN+rVV10, 0.33 (29%) in optB88-vdW and 0.29 (25%) in RPBE. In rev-vdW-DF2, all of them were too strong. RPBE's error is mostly that of NH₃ and two alkanes, which it binds too weakly or not at all. In rev-vdW-DF2, 7 differences between them of over 0.2 eV (0.61 on average) were 25% off, and 100% had the right sign. So rev-vdW-DF2 missed our pass mark (0.2 eV and 25%, with differences under 50% off and 85% right in sign). Trends between faces are barely tested. No measured case had a halogen, a precursor or a large ligand, or was on Mo or a compound.", "A random 75 early fragments were searched again, about three times as hard and from another seed. In rev-vdW-DF2 that found a state over 0.1 eV lower (3% of a mean formation energy) in 6 of them, by at most 0.8 eV. The larger ones among them had had about 50 to 65 starts on PET-MAD, where later ones have 112."], "adsorption_energy_eV": {"reaction": "H2(g) → H2*", "rev-vdW-DF2": -0.05, "r²SCAN+rVV10": -0.04, "optB88-vdW": -0.06, "RPBE": 0.02, "range": "0.08 eV, of values near zero (0.02 eV without RPBE)", "signs": "too near zero to tell"}, "desorption": {"about": "Whole, by detailed balance with an ideal gas, assuming that every collision sticks with no barrier, on 15 sites a nm². It may react sooner. The adsorbate's atoms vibrate harmonically on a rigid slab, with imaginary modes and those under 50 cm⁻¹ raised to that, which understates the entropy of what is loosely bound.", "°C": [200, 300, 400], "rev-vdW-DF2_zero_point_change_on_adsorbing_eV": 0.03, "free_energy_of_adsorption_at_10_Pa_eV": {"rev-vdW-DF2": [0.61, 0.74, 0.86], "optB88-vdW": [0.6, 0.72, 0.85]}, "log10_rate_constant_per_s": {"rev-vdW-DF2": [11.3, 11.2, 11.1], "optB88-vdW": [11.1, 11.1, 11.0], "range": [0.2, 0.1, 0.1]}, "unbound_at_this_structure_or_too_weakly_bound_for_a_rate_in": ["r²SCAN+rVV10", "RPBE"]}, "in_rev-vdW-DF2": {"bonded": "no bond to the slab", "bonds_to_the_slab_Å": "none, and the nearest contact is 3.52 Å", "own_bonds_Å": {"H1–H2": 0.75}, "bader_charge_e": -0.01, "bader_charges_e": {"H1": -0.01, "H2": -0.01}, "work_function_eV": {"clean": 4.74, "with_it": 4.74}, "largest_move_of_a_slab_atom_Å": 0.0, "wavenumbers_cm-1": "57i 55 94 120 143 4277", "structure_Å": "H1 0.00 0.00 3.10; H2 -0.70 0.25 2.99"}, "run_times": ["a search for a fragment's poses with the learned potential PET-MAD (110 atoms): 163 s on 16 vCPUs (Intel Xeon).", "relaxations with a learned potential, and not DFT (110 atoms): 2 s on one shared H100.", "rev-vdW-DF2 relaxation of a slab, 6 runs (108 to 110 atoms): 33 to 328 s each on 16 vCPUs (AMD EPYC).", "rev-vdW-DF2 single point on a slab, with a search for lower electronic states, 3 runs (108 to 110 atoms): 26 to 441 s each on 16 vCPUs (AMD EPYC).", "r²SCAN+rVV10 single point on a slab, with a search for lower electronic states, 2 runs (108 to 110 atoms): 128 to 214 s each on 16 vCPUs (AMD EPYC).", "optB88-vdW single point on a slab, with a search for lower electronic states, 2 runs (108 to 110 atoms): 47 to 91 s each on 16 vCPUs (AMD EPYC).", "RPBE single point on a slab, with a search for lower electronic states, 2 runs (108 to 110 atoms): 45 to 69 s each on 16 vCPUs (AMD EPYC).", "rev-vdW-DF2 force constants of an adsorbate by finite differences in the DFT code (110 atoms): 290 s on 16 vCPUs (AMD EPYC)."]}